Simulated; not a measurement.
{"formula": "Mg2WMoO6", "space_group": "P1", "property": "orbital make-up of the electronic states", "method": {"name": "r²SCAN+U (U = 3 eV on W and 2.7 eV on Mo), with Löwdin's projections of the states", "program": "our DFT code", "known_error": "In our tests on eleven compounds of Cr to Ni, VASP's U, which acts on other orbitals than our DFT code's, gave the d states 1 to 9 points more of the valence edge, in one made the lowest empty state another band's, and moved the d states' centre up by up to 0.4 eV and the anion's p down by up to 0.6 in the five where those were compared, while another choice of orbitals often changes a share by 10 to 60% of itself."}, "notes": ["Our DFT code projects the states on free atoms' orbitals, made orthogonal by Löwdin's method, and our own script averages over energy, so counts and shares are approximate.", "A shell's centre is the mean energy of the middle 80% of its filled states, over all its element's atoms, and its marks are the means around their 10% and 90% points. Its count includes its share of the bonds, so a formally empty shell has one too.", "What a shell has below the lowest energy that is counted, as in the 2s bands of N, O and F, is left out, so its count can be short.", "Energies are from the valence-band top, and states are counted down to −12 eV. A shell may have gaps between its marks, so its centre is a mean and needn't be a level. Weight in a distant band can pull a mark far out, and the centre too.", "The U lowers the filled states of the shell that it acts on and raises the empty ones, so these figures depend on its size.", "The shares of the highest filled and the lowest empty state are means over any states that are degenerate with them. Those within 0.3 eV can differ, since a flatter band nearby can outweigh that state.", "The rest of the states lies in shells that aren't named, such as most elements' outer s, or in no orbital, as between the atoms. Most metals' empty p shells aren't projected on, so their neighbours' counts and shares take in part of that weight.", "These states are calculated without spin–orbit coupling, which would split W 5d.", "The remaining notes are on the crystal's structure and ground state.", "The gap in r²SCAN+U may be too narrow, but a U on Mo or W can also open a gap in a crystal that is really a metal.", "The magnetic orders were compared without spin–orbit coupling, which is strong on W, and can change which is lowest.", "r²SCAN+U can choose the wrong magnetic order, or give one to a crystal that really has none.", "With a U, an order of the d orbitals can distort a crystal far more than it really does."], "caution": "The crystal's structure or ground state is in some doubt; see the notes after the results.", "values": {"filled_shells": {"W 5d": {"electrons_per_atom": 3.2, "centre_eV": -5.31, "lower_mark_eV": -7.3, "upper_mark_eV": -0.3}, "Mo 4d": {"electrons_per_atom": 4.1, "centre_eV": -3.3, "lower_mark_eV": -6.9, "upper_mark_eV": -0.8}, "O 2p": {"electrons_per_atom": 5.1, "centre_eV": -4.51, "lower_mark_eV": -6.8, "upper_mark_eV": -2.6}}, "shares_within_0.3_eV_of_the_valence_band_top_percent": {"W 5d": 49, "O 2p": 39, "Mo 4d": 7, "the rest": 5}, "shares_within_0.3_eV_of_the_conduction_band_bottom_percent": {"W 5d": 66, "O 2p": 20, "Mo 4d": 8, "the rest": 6}, "shares_of_the_highest_filled_state_percent": {"W 5d": 51, "O 2p": 42, "Mo 4d": 3, "the rest": 5}, "shares_of_the_lowest_empty_state_percent": {"W 5d": 65, "O 2p": 17, "Mo 4d": 11, "the rest": 7}}, "structure": {"cell": {"a": 5.17, "b": 5.216, "c": 5.543, "alpha": 62.27, "beta": 63.04, "gamma": 60.61}, "sites": [["Mg", "1a", 0, 0, 0], ["Mg", "1a", 0.4969, 0.5103, 0.5023], ["W", "1a", 0.2894, 0.3057, 0.1165], ["Mo", "1a", 0.7893, 0.8025, 0.6197], ["O", "1a", 0.0829, 0.3977, 0.8455], ["O", "1a", 0.1894, 0.9181, 0.3247], ["O", "1a", 0.3827, 0.69, 0.8361], ["O", "1a", 0.5445, 0.2054, 0.3306], ["O", "1a", 0.6737, 0.104, 0.8343], ["O", "1a", 0.9032, 0.5827, 0.3191]], "relaxed_in": "r²SCAN+U (U = 3 eV on W and 2.7 eV on Mo)", "starting_structure": "a calculated one from the Materials Project"}, "ground_state": {"method": "r²SCAN+U", "program": "our DFT code", "energy_above_hull_meV_per_atom": 59, "magnetic_order": "antiferromagnetic"}, "notes_on_the_results": {"notes": ["The remaining notes are on the crystal's structure and ground state.", "The crystal's relaxation began in space group R3 with 10 atoms in the primitive cell, and didn't keep that symmetry.", "An estimate puts this formula's other structure higher. It rests on a stored DFT result in our DFT code's r²SCAN+U+rVV10, shifted by a fit to the scale of our DFT code's r²SCAN+U. Only the shift depends on a structure that a learned potential relaxed.", "The lowest calculated mixture of competing phases rests on the fitted energy of W, with which that metal's compounds are usually off by 0.1 eV for each of its atoms, and seldom by over 0.3. Alloys and other metal-rich compounds of W are left out in r²SCAN+U, and one of them might lower the mixture.", "The electrons with a U may settle in several states, and this is the lowest that a search found in this cell."]}, "run_times": {"this_property": ["Our DFT code, r²SCAN+U single point with density of states (20 atoms, 108 k-points, 1,008-point k-mesh for the density of states, spin-polarised): 6.7 min on 16 vCPUs (AMD EPYC)."]}}